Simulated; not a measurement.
{"formula": "Ba3InB9O18", "space_group": "P6_3/m", "property": "effective masses", "method": {"name": "r²SCAN without spin–orbit coupling or phonons, as the bare bands' conductivity masses, averaged over each edge's carriers at 300 K", "program": "The DFT code and BoltzTraP2 26.3.1", "known_error": "We have no test on bands as narrow as its holes', whose masses depend strongly on the functional, and whose real carriers often hop as small polarons, while in our tests the electrons' masses of 12 semiconductors were 8% off HSE06's."}, "notes": ["A carrier's mass is the harmonic mean over directions.", "The distance to the next band is the least at one k-point, among the states within 0.1 eV of the edge.", "Values are capped at 50 mₑ. A heavier mass is only rough, and the interpolation's noise can make it far too light.", "The remaining notes are on the crystal's structure and ground state.", "The gap in r²SCAN is typically 20 to 30% too narrow, by our tests."], "values": {"electron_mass_mₑ": 0.66, "electron_masses_by_direction_mₑ": {"in the ab plane": 0.77, "along c": 0.51}, "electron_density_of_states_mass_mₑ": 0.65, "effective_density_of_conduction_states_at_300_K_per_cm3": 1.3e+19, "conduction_bottom_at": "Γ", "distance_to_the_next_conduction_band_eV": 0.34, "hole_mass_mₑ": 4.5, "hole_masses_by_direction_mₑ": {"in the ab plane": 3.0, "along c": "over 50"}, "hole_density_of_states_mass_mₑ": 9.0, "effective_density_of_valence_states_at_300_K_per_cm3": 6.8e+20, "valence_top_at": "H", "distance_to_the_next_valence_band_eV": 0.0}, "structure": {"cell": {"a": 7.169, "c": 16.518}, "sites": [["Ba", "2a", 0, 0, 0.25], ["Ba", "4f", "1/3", "2/3", 0.1276], ["In", "2b", 0, 0, 0], ["B", "6h", 0.4945, 0.1153, 0.25], ["B", "12i", 0.1672, 0.446, 0.5788], ["O", "6h", 0.0839, 0.4155, 0.25], ["O", "6h", 0.4567, 0.2899, 0.25], ["O", "12i", 0.0067, 0.2438, 0.5796], ["O", "12i", 0.1208, 0.6147, 0.5783]], "relaxed_in": "r²SCAN", "starting_structure": "a calculated one from the Materials Project"}, "ground_state": {"method": "r²SCAN", "program": "dft", "energy_above_hull_meV_per_atom": 4, "magnetic_order": "none"}, "notes_on_the_results": {"notes": ["Holes, whose edge lies at H: 3.02 mₑ in the ab plane and 160 along c, with a harmonic mean of 4.49. Their density-of-states mass, with all bands and valleys, is 9.01 mₑ. Two bands meet at the edge."]}, "run_times": {"this_property": ["r²SCAN single point with band energies, 7 runs (62 atoms, 32 k-points): from 14 s (bands at 1 k-point) to 2.2 min (bands at 320 k-points) on 16 vCPUs (AMD EPYC), summing to 7.6 min.", "BoltzTraP2, band interpolation and Boltzmann transport (62 atoms, 9 bands, 220 irreducible k-points): 10 s on 4 vCPUs (Intel Xeon).", "Together these used 2.0 vCPU-hours."]}}